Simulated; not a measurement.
{"formula": "Ba2MnMoO6", "space_group": "R-3m", "property": "refractive index and optical absorption", "method": {"name": "r²SCAN+U by independent particles, moved to HSE06's gap, without excitons, local fields, phonons or spin–orbit coupling", "program": "dft", "known_error": "We have no test on magnets, and in our tests on 54 other crystals with direct gaps over 1.2 eV, it missed the refractive index measured below the gap by 3% on average."}, "notes": ["In a magnet one shift for all transitions is crude, and those within an ion's own shell, which colour many such crystals, are missing.", "The onsets share the error of HSE06's gap. In our tests on 44 magnetic insulators of 3d metals, HSE06 missed the measured gap, mostly an edge of absorption, by 0.7 eV on average, and was usually too wide.", "The remaining notes are on the crystal's structure and ground state.", "In our tests on oxides of divalent Mn or Ni, the gap in r²SCAN with a U was mostly too narrow, by up to 1.8 eV.", "r²SCAN+U can choose the wrong magnetic order, or give one to a crystal that really has none."], "caution": "Some of these results are doubtful; see the notes after them.", "values": {"refractive_index_at_long_wavelengths": 2.3, "electronic_permittivity": 5.29, "refractive_index_at_589_nm": 2.77, "birefringence_at_long_wavelengths": 0.068, "birefringence_at_589_nm": 0.177, "abbe_number": null, "onset_of_direct_absorption_at_1_per_μm_eV": 2.05, "onset_above_band_gap_eV": 0.15, "onset_of_direct_absorption_at_10_per_μm_eV": 2.26, "direct_absorption_at_589_nm_per_μm": 3.1, "efficiency_of_an_ideal_solar_cell_0.5_μm_thick_by_direct_absorption_percent": 20.0}, "structure": {"cell": {"a": 5.856, "c": 28.857}, "sites": [["Ba", "6c", 0, 0, 0.1288], ["Ba", "6c", 0, 0, 0.2809], ["Mn", "6c", 0, 0, 0.4036], ["Mo", "3a", 0, 0, 0], ["Mo", "3b", 0, 0, 0.5], ["O", "18h", 0.154, 0.846, 0.0385], ["O", "18h", 0.1537, 0.8463, 0.4606]], "relaxed_in": "r²SCAN+U (U = 1.7 eV on Mn and 2.7 eV on Mo)", "starting_structure": "a calculated one from the Alexandria database"}, "ground_state": {"method": "r²SCAN+U", "program": "dft", "energy_above_hull_meV_per_atom": 52, "magnetic_order": "antiferromagnetic"}, "notes_on_the_results": {"notes": ["Every transition is moved up by 0.73 eV, which makes the least direct gap 1.90 eV, as in HSE06. That is also its band gap.", "The transition across r²SCAN+U's least direct gap is forbidden or nearly so: its Kane energy 2|p|²/m is under 0.01 eV. The first transition at that point whose mean Kane energy is 1 eV or more lies 2.61 eV higher.", "The polarisations' onsets lie close together: their spread, from where one reaches 1 per μm to where all do, is 0.07 eV.", "Up to 9 eV, the mean ε₂, smoothed by 0.1 eV, has peaks of 2.4 at 2.4 eV and 5.2 at 4.9 eV.", "Light of 589 nm lies above the direct gap, so the index there is the real part of a complex one, which we haven't tested and which can change fast with the wavelength. The mean index doesn't rise from 656 nm to 486, where it is 2.53 and 2.25, so it has no Abbe number.", "Sunlight (AM1.5G) offers 16.9 mA/cm² above the band gap of 1.90 eV, of which a film 500 nm thick on a mirror, with no reflection at its front, absorbs 13.6. With only the radiative loss of a perfect absorber with that gap, a film's efficiency would be 20.0%.", "The order of its spins splits polarisations that the given structure makes alike, so the spread of the onsets is unsure, and the birefringence may owe something to that order.", "The remaining notes are on the crystal's structure and ground state.", "The crystal lies 52 meV per atom above another structure of this formula, a measured one (COD 7222334) in space group Fm-3m.", "In rougher runs, whose k-points may differ, another magnetic order lies only 1.6 meV per Mn above the one that is given, and has a gap in r²SCAN+U that is about 0.4 eV wider."]}, "run_times": {"this_property": ["HSE06 single point with band energies (40 atoms, 12 k-points, bands at 6 k-points, spin-polarised): 87 s on 32 vCPUs (AMD EPYC).", "r²SCAN+U single point with independent-particle optics (40 atoms, 100 k-points, 371 bands, k·p interpolation between the k-points, spin-polarised): 5.0 min on 16 vCPUs (AMD EPYC).", "r²SCAN+U single point with independent-particle optics (40 atoms, 100 k-points, 1 k-point for the optics, 132 empty bands, spin-polarised): 2.3 min on 16 vCPUs (AMD EPYC).", "Together these used 2.7 vCPU-hours."]}}